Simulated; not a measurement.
{"formula": "LiBiPd2O4", "space_group": "P4/nmm", "property": "orbital make-up of the electronic states", "method": {"name": "r²SCAN, with Löwdin's projections of the states", "program": "our DFT code", "known_error": "In our tests on 61 crystals, our DFT code and VASP agreed within 0.05 eV on a centre and 1 point on a share nine times in ten, but another choice of orbitals often changes a share by 10 to 60% of itself, and typically moves a centre by 0.1 eV, or by 0.3 for an early metal's d and 0.7 for a metal's p."}, "notes": ["Our DFT code projects the states on free atoms' orbitals, made orthogonal by Löwdin's method, and our own script averages over energy, so counts and shares are approximate.", "A shell's centre is the mean energy of the middle 80% of its filled states, over all its element's atoms, and its marks are the means around their 10% and 90% points. Its count includes its share of the bonds, so a formally empty shell has one too.", "What a shell has below the lowest energy that is counted, as in the 2s bands of N, O and F, is left out, so its count can be short.", "Energies are from the valence-band top, and states are counted down to −12 eV, or −17 for Bi 6s. A shell may have gaps between its marks, so its centre is a mean and needn't be a level. Weight in a distant band can pull a mark far out, and the centre too.", "The shares of the highest filled and the lowest empty state are means over any states that are degenerate with them. Those within 0.3 eV can differ, since a flatter band nearby can outweigh that state.", "The rest of the states lies in shells that aren't named, such as most elements' outer s, or in no orbital, as between the atoms. Most metals' empty p shells aren't projected on, so their neighbours' counts and shares take in part of that weight.", "These states are calculated without spin–orbit coupling, which would split Bi 6p."], "caution": "The crystal's structure or ground state is in some doubt; see the notes after the results.", "values": {"filled_shells": {"Bi 6s": {"electrons_per_atom": 1.7, "centre_eV": -9.6, "lower_mark_eV": -10.8, "upper_mark_eV": -2.3}, "Bi 6p": {"electrons_per_atom": 1.6, "centre_eV": -4.3, "lower_mark_eV": -6.5, "upper_mark_eV": -1.1}, "Pd 4d": {"electrons_per_atom": 8.5, "centre_eV": -2.73, "lower_mark_eV": -6.0, "upper_mark_eV": -1.0}, "O 2p": {"electrons_per_atom": 5.0, "centre_eV": -4.13, "lower_mark_eV": -6.4, "upper_mark_eV": -1.4}}, "shares_within_0.3_eV_of_the_valence_band_top_percent": {"Pd 4d": 45, "O 2p": 34, "Bi 6s": 9, "Bi 6p": 5, "the rest": 7}, "shares_within_0.3_eV_of_the_conduction_band_bottom_percent": {"Pd 4d": 43, "O 2p": 22, "Bi 6p": 18, "the rest": 17}, "shares_of_the_highest_filled_state_percent": {"Pd 4d": 45, "O 2p": 34, "Bi 6s": 10, "Bi 6p": 4, "the rest": 8}, "shares_of_the_lowest_empty_state_percent": {"Pd 4d": 43, "Bi 6p": 21, "O 2p": 18, "the rest": 18}}, "structure": {"origin_choice": 2, "cell": {"a": 6.906, "c": 4.364}, "sites": [["Li", "2a", 0.75, 0.25, 0], ["Bi", "2c", 0.25, 0.25, -0.0103], ["Pd", "4e", 0, 0, 0.5], ["O", "8i", 0.25, 0.5239, 0.2622]], "relaxed_in": "r²SCAN", "starting_structure": "a measured one from the Crystallography Open Database"}, "ground_state": {"method": "r²SCAN", "program": "our DFT code", "energy_above_hull_meV_per_atom": 0, "magnetic_order": "none"}, "notes_on_the_results": {"notes": ["The remaining notes are on the crystal's structure and ground state.", "In our tests on compounds of Rh, Ir, Pd, Pt or Au with oxygen or a halogen, so narrow a gap in r²SCAN was typically 45 to 65% narrower than HSE06's, which may itself be too wide."]}, "run_times": {"this_property": ["Our DFT code, r²SCAN single point with density of states (16 atoms, 175 k-points, 832-point k-mesh for the density of states): 14 s on 16 vCPUs (AMD EPYC)."]}}